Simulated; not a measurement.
{"formula": "BaPr2MnS5", "space_group": "I4/mcm", "property": "surface energy and band edges", "of": {"face": "(0 0 1)", "termination": "half a plane of BaMn, with 2 S at 1.60 Å beneath it as cut"}, "method": {"name": "r²SCAN on a slab, with HSE06 for the band edges that are marked so", "program": "our DFT code", "known_error": "Magnets with a gap are untested, and on ten faces of other crystals ionisation energies were on average 0.8 eV too low in r²SCAN and 0.4 eV off in HSE06, and up to 1.7 and 1.1 too low."}, "notes": ["The slab was started in the crystal's magnetic order, and no other was tried at the face.", "The moments are sizes, for each element's outermost atoms, however deep those lie. Each is within a sphere whose radius is about 0.4 of its atom's shortest bond, so a change in that bond at the face changes the value by that alone.", "The cut leaves half of one plane on each side, and a face that ends in a whole plane can have very different values.", "The cut breaks 15.8 Ba–S (3.42 to 3.45 Å) and 6.3 Mn–S (2.33 Å) bonds per nm², for the two new faces together.", "The slab's atoms weren't shaken in DFT, so any distortion that orders the orbitals at the face may have been missed. In our tests with a U on six faces whose ions have a choice of orbitals, shaking lowered two surface energies, by 12 and 23%.", "The band edges leave out the 4f levels of Pr, which may really lie in the gap and set the ionisation energy or the affinity.", "The slab is bare and stoichiometric. A learned potential (PET-OMat) chose its cut and starting positions, from which r²SCAN relaxed it, with its middle held. A reconstruction may have been missed.", "The remaining notes are on the crystal's structure and ground state.", "Pr is calculated as trivalent, with its 4f electrons held in the core, so their moment and levels are left out. Its PAW file is pslibrary's, regenerated with an added f projector that was set by agreement with VASP.", "r²SCAN can choose the wrong magnetic order, or give one to a crystal that really has none."], "caution": "Some of these results are doubtful; see the notes after them.", "values": {"surface_energy_J_per_m2": 0.86, "ionisation_energy_eV": 3.58, "electron_affinity_eV": 2.17, "ionisation_energy_hse06_eV": 4.04, "electron_affinity_hse06_eV": 1.93, "gap_at_face_eV": 1.41, "tensile_surface_stress_averaged_over_directions_N_per_m": -0.6, "outer_atoms_move_out_from_slab_middle_A": {"Ba": -0.5, "Mn": -0.49}, "moment_within_spheres_of_topmost_atoms_μB": {"Mn": 3.97}, "their_moment_within_spheres_in_the_crystal_μB": {"Mn": 3.99}}, "structure": {"cell": {"a": 7.963, "c": 13.801}, "sites": [["Ba", "4a", 0, 0, 0.25], ["Pr", "8h", 0.1618, 0.6618, 0], ["Mn", "4b", 0, 0.5, 0.25], ["S", "4c", 0, 0, 0], ["S", "16l", 0.1508, 0.6508, 0.3659]], "relaxed_in": "r²SCAN", "starting_structure": "a measured one from the Crystallography Open Database", "slab": {"atoms": 54, "thickness_A": 20.7, "surface_cell": {"a": 7.96, "b": 7.96, "gamma": 90.0}}}, "ground_state": {"method": "r²SCAN", "program": "our DFT code", "energy_above_hull_meV_per_atom": 0, "magnetic_order_without_4f_moments": "antiferromagnetic"}, "notes_on_the_results": {"notes": ["Relaxing forms new Mn–S bonds of 2.27 Å in place of severed ones.", "It moves Mn atoms by up to 1.1 Å, so the values are of a face that has rearranged, and may no longer end as it was cut.", "Another cut of this face gives 0.79 J/m², as the mean of its two sides.", "The remaining notes are on the crystal's structure and ground state.", "Without a U, the gap in r²SCAN of a compound with moments on an open d shell can be several times too narrow."]}, "run_times": {"this_property": ["The learned potential PET-OMat, first guess at the structure, which DFT may not use (18 atoms): 10 s on 4 vCPUs (AMD EPYC).", "The learned potential PET-OMat, screening and relaxations of candidate slabs, 4 runs (at most 96 atoms): from 89 s (1 face) to 5.4 min (12 faces) on 16 vCPUs (AMD EPYC), summing to 10 min.", "Our DFT code, r²SCAN relaxation in a fixed cell, 10 runs (spin-polarised, cell with vacuum): from 51 s (36 atoms, 6 k-points, 5 steps) to 3.7 min (108 atoms, 4 k-points, 6 steps) on 16 vCPUs (AMD EPYC), summing to 19 min.", "Our DFT code, r²SCAN single point, 18 runs (spin-polarised): from 20 s (36 atoms, 4 k-points, cell with vacuum) to 3.5 min (108 atoms, 6 k-points, cell with vacuum) on 16 vCPUs (AMD EPYC), summing to 18 min.", "Our DFT code, r²SCAN single point, 3 runs (18 atoms, spin-polarised): from 43 s (30 k-points) to 60 s (36 k-points) on 4 vCPUs (AMD EPYC), summing to 2.5 min.", "Our DFT code, r²SCAN single point with band energies, 5 runs (spin-polarised, cell with vacuum): from 2.6 min (54 atoms, 9 k-points, bands at 20 k-points) to 9.4 min (108 atoms, 6 k-points, bands at 17 k-points) on 16 vCPUs (AMD EPYC), summing to 22 min.", "Our DFT code, r²SCAN single point with band energies (18 atoms, 16 k-points, bands at 1 k-point, spin-polarised): 19 s on 4 vCPUs (AMD EPYC).", "Our DFT code, HSE06 single point with band energies (18 atoms, 16 k-points, bands at 2 k-points, spin-polarised): 3.4 min on 16 vCPUs (AMD EPYC).", "Our DFT code, HSE06 single point, 2 runs (72 atoms, 2 k-points, spin-polarised, cell with vacuum): 43 to 47 min each on 32 vCPUs.", "Our DFT code, HSE06 single point, 3 runs (36 atoms, 4 k-points, spin-polarised, cell with vacuum): 27 to 30 min each on 16 vCPUs (AMD EPYC), summing to 85 min.", "Together these used 91 vCPU-hours.", "These runs were for 5 cuts of its faces together."]}}